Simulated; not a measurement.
{"formula": "C19H15BrN2O", "space_group": "P-1", "property": "electric field gradients and quadrupole couplings", "method": {"name": "r²SCAN+rVV10", "program": "dft", "known_error": "In our tests on 74 crystals, 83 quadrupole couplings of various elements lay typically 10% from the measured ones, and within 25% four times in five, though small ones can be far off."}, "notes": ["The gradients are for atoms at rest. Vzz is the tensor's principal value of largest size. A coupling is the size of eQVzz/h, for the isotope's tabulated quadrupole moment Q (Stone, IAEA, INDC(NDS)-0833, 2021). A site's number counts its element's sites in the structure's order.", "Our tests had no ²H, and no ¹⁴N in a molecule. Where water or a CH₃, NH₃ or NH₄ group turns, a measured coupling is an average, and can be far smaller."], "caution": "Some of these results are doubtful; see the notes after them.", "structure": {"cell": {"a": 8.498, "b": 8.918, "c": 10.985, "alpha": 68.74, "beta": 86.05, "gamma": 80.13}, "sites": [["C", "2i", 0.0146, 0.1819, 0.397], ["C", "2i", 0.0146, 0.2197, 0.1309], ["C", "2i", 0.016, 0.2429, 0.9919], ["C", "2i", 0.1289, 0.778, 0.7978], ["C", "2i", 0.1358, 0.7082, 0.0813], ["C", "2i", 0.1275, 0.7969, 0.6677], ["C", "2i", 0.1254, 0.3943, 0.7092], ["C", "2i", 0.1677, 0.7967, 0.1566], ["C", "2i", 0.1575, 0.1755, 0.3293], ["C", "2i", 0.1603, 0.1909, 0.1982], ["C", "2i", 0.1795, 0.4318, 0.5814], ["C", "2i", 0.1883, 0.2485, 0.8067], ["C", "2i", 0.2472, 0.5751, 0.0778], ["C", "2i", 0.2948, 0.3206, 0.5492], ["C", "2i", 0.3093, 0.754, 0.2254], ["C", "2i", 0.3064, 0.1359, 0.7747], ["C", "2i", 0.3556, 0.1737, 0.6439], ["C", "2i", 0.3877, 0.5307, 0.1488], ["C", "2i", 0.4197, 0.6202, 0.2223], ["H", "2i", 0.0144, 0.1698, 0.4988], ["H", "2i", 0.0374, 0.4807, 0.7359], ["H", "2i", 0.0809, 0.8991, 0.1609], ["H", "2i", 0.1336, 0.547, 0.5072], ["H", "2i", 0.2404, 0.7658, 0.8448], ["H", "2i", 0.2232, 0.5045, 0.0209], ["H", "2i", 0.2699, 0.1563, 0.3776], ["H", "2i", 0.2713, 0.187, 0.0449], ["H", "2i", 0.3334, 0.8239, 0.2827], ["H", "2i", 0.3374, 0.3506, 0.4492], ["H", "2i", 0.3417, 0.9755, 0.9626], ["H", "2i", 0.4436, 0.0854, 0.6193], ["H", "2i", 0.4761, 0.9347, 0.8507], ["H", "2i", 0.4713, 0.4247, 0.1474], ["H", "2i", 0.5291, 0.5856, 0.2779], ["O", "2i", 0.3014, 0.1785, 0.1379], ["N", "2i", 0.155, 0.2143, 0.9395], ["N", "2i", 0.3681, -0.0087, 0.8683], ["Br", "2i", 0.3252, 0.7887, 0.5765]], "relaxed_in": "r²SCAN+rVV10", "starting_structure": "a measured one from the Crystallography Open Database"}, "values": {"sites": {"C1": {"Vzz_1e21_V_per_m2": 2.97, "asymmetry": 0.19}, "C2": {"Vzz_1e21_V_per_m2": 1.35, "asymmetry": 0.58}, "C3": {"Vzz_1e21_V_per_m2": 3.09, "asymmetry": 0.26}, "C4": {"Vzz_1e21_V_per_m2": 2.89, "asymmetry": 0.25}, "C5": {"Vzz_1e21_V_per_m2": 2.09, "asymmetry": 0.68}, "C6": {"Vzz_1e21_V_per_m2": 3.15, "asymmetry": 0.94}, "C7": {"Vzz_1e21_V_per_m2": 2.57, "asymmetry": 0.31}, "C8": {"Vzz_1e21_V_per_m2": 2.88, "asymmetry": 0.19}, "C9": {"Vzz_1e21_V_per_m2": 2.1, "asymmetry": 0.16}, "C10": {"Vzz_1e21_V_per_m2": -3.29, "asymmetry": 0.27}, "C11": {"Vzz_1e21_V_per_m2": 2.28, "asymmetry": 0.08}, "C12": {"Vzz_1e21_V_per_m2": -1.97, "asymmetry": 0.62}, "C13": {"Vzz_1e21_V_per_m2": 2.88, "asymmetry": 0.17}, "C14": {"Vzz_1e21_V_per_m2": 2.96, "asymmetry": 0.13}, "C15": {"Vzz_1e21_V_per_m2": 3.13, "asymmetry": 0.06}, "C16": {"Vzz_1e21_V_per_m2": -2.64, "asymmetry": 0.74}, "C17": {"Vzz_1e21_V_per_m2": 1.66, "asymmetry": 0.5}, "C18": {"Vzz_1e21_V_per_m2": 3.09, "asymmetry": 0.1}, "C19": {"Vzz_1e21_V_per_m2": 3.43, "asymmetry": 0.01}, "H1": {"Vzz_1e21_V_per_m2": 2.86, "asymmetry": 0.06, "isotope": "2H", "quadrupole_coupling_size_MHz": 0.197, "highest_NQR_line_MHz": 0.151}, "H2": {"Vzz_1e21_V_per_m2": 2.87, "asymmetry": 0.07, "isotope": "2H", "quadrupole_coupling_size_MHz": 0.199, "highest_NQR_line_MHz": 0.152}, "H3": {"Vzz_1e21_V_per_m2": 2.85, "asymmetry": 0.07, "isotope": "2H", "quadrupole_coupling_size_MHz": 0.197, "highest_NQR_line_MHz": 0.151}, "H4": {"Vzz_1e21_V_per_m2": 2.92, "asymmetry": 0.08, "isotope": "2H", "quadrupole_coupling_size_MHz": 0.202, "highest_NQR_line_MHz": 0.155}, "H5": {"Vzz_1e21_V_per_m2": 2.85, "asymmetry": 0.08, "isotope": "2H", "quadrupole_coupling_size_MHz": 0.197, "highest_NQR_line_MHz": 0.152}, "H6": {"Vzz_1e21_V_per_m2": 2.87, "asymmetry": 0.06, "isotope": "2H", "quadrupole_coupling_size_MHz": 0.198, "highest_NQR_line_MHz": 0.151}, "H7": {"Vzz_1e21_V_per_m2": 2.91, "asymmetry": 0.07, "isotope": "2H", "quadrupole_coupling_size_MHz": 0.201, "highest_NQR_line_MHz": 0.154}, "H8": {"Vzz_1e21_V_per_m2": 1.53, "asymmetry": 0.36, "isotope": "2H", "quadrupole_coupling_size_MHz": 0.105, "highest_NQR_line_MHz": 0.089}, "H9": {"Vzz_1e21_V_per_m2": 2.88, "asymmetry": 0.06, "isotope": "2H", "quadrupole_coupling_size_MHz": 0.199, "highest_NQR_line_MHz": 0.152}, "H10": {"Vzz_1e21_V_per_m2": 2.88, "asymmetry": 0.06, "isotope": "2H", "quadrupole_coupling_size_MHz": 0.199, "highest_NQR_line_MHz": 0.152}, "H11": {"Vzz_1e21_V_per_m2": 3.75, "asymmetry": 0.17, "isotope": "2H", "quadrupole_coupling_size_MHz": 0.259, "highest_NQR_line_MHz": 0.206}, "H12": {"Vzz_1e21_V_per_m2": 2.88, "asymmetry": 0.09, "isotope": "2H", "quadrupole_coupling_size_MHz": 0.199, "highest_NQR_line_MHz": 0.154}, "H13": {"Vzz_1e21_V_per_m2": 3.48, "asymmetry": 0.19, "isotope": "2H", "quadrupole_coupling_size_MHz": 0.241, "highest_NQR_line_MHz": 0.192}, "H14": {"Vzz_1e21_V_per_m2": 2.88, "asymmetry": 0.05, "isotope": "2H", "quadrupole_coupling_size_MHz": 0.199, "highest_NQR_line_MHz": 0.152}, "H15": {"Vzz_1e21_V_per_m2": 2.82, "asymmetry": 0.05, "isotope": "2H", "quadrupole_coupling_size_MHz": 0.195, "highest_NQR_line_MHz": 0.149}, "O": {"Vzz_1e21_V_per_m2": 13.0, "asymmetry": 0.39, "isotope": "17O", "quadrupole_coupling_size_MHz": 8.03, "highest_NQR_line_MHz": 2.34}, "N1": {"Vzz_1e21_V_per_m2": -6.94, "asymmetry": 0.2, "isotope": "14N", "quadrupole_coupling_size_MHz": 3.43, "highest_NQR_line_MHz": 2.74}, "N2": {"Vzz_1e21_V_per_m2": -8.81, "asymmetry": 0.23, "isotope": "14N", "quadrupole_coupling_size_MHz": 4.35, "highest_NQR_line_MHz": 3.51}, "Br": {"Vzz_1e21_V_per_m2": 74.2, "asymmetry": 0.04, "Vzz_axis": "towards a neighbouring C", "isotope": "79Br", "quadrupole_coupling_size_MHz": 554, "highest_NQR_line_MHz": 277}}}, "ground_state": {"method": "r²SCAN+rVV10", "program": "dft", "energy_above_hull_meV_per_atom": 228, "magnetic_order": "none"}, "notes_on_the_results": {"notes": ["By Löwdin's projections, Br's p orbital along the axis of Vzz holds 1.20 electrons, and the two across it 1.95 each on average. These counts move charge from anions to cations, so they compare only between sites with like neighbours, and to about 0.03 electron. In our tests such counts followed large changes of a gradient, but not always those of about 10%.", "Where the asymmetry is near 1, Vzz's sign and axis say little.", "The remaining notes are on the crystal's structure and ground state.", "Its volume ends 6% smaller than in the measured structure from which it began. The calculation leaves out thermal and zero-point expansion.", "In our tests on crystals of molecules, so narrow a gap in r²SCAN+rVV10 was typically 25 to 40% narrower than HSE06's, which may itself be too narrow."]}, "run_times": {"this_property": ["r²SCAN+rVV10 single point with electric field gradients (76 atoms, 72 k-points): 32 s on 16 vCPUs (AMD EPYC).", "r²SCAN+rVV10 single point (76 atoms, 72 k-points): 49 s on 16 vCPUs (AMD EPYC).", "Together these used 22 vCPU-minutes."]}}